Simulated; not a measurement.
{"series": "A molecule breaks one of a surface atom's bonds (the etchant: HCl; the proton's relay: none; the surface: Si(111), with one H on each top Si atom; the site: 1; the bond: to *Si (a back bond); the atom's bonds to the solid: 1; the added atom: Si)", "what_changes": "the atom's end groups", "about": "These values are gathered from the members' own records, and the series may have further members that aren't given here. A pair of members is compared in the methods that have both. The methods disagree on it if two put it in opposite orders, each by more than any stated margin, and it's otherwise too close to tell if one is within that margin. Signs are counted likewise. A percentage is null where the mean size is within the margin. Agreement between methods doesn't show that they're right.", "quantities": [{"quantity": "the barrier from the lowest earlier minimum on the surface to the saddle, in eV", "methods_and_checks": ["Plane-wave PAW DFT on slabs in VASP 6.6.1, with no zero-point terms. A learned potential proposed the structures, r²SCAN+rVV10 converged them, and any other method is a single point on those. Where 17 saddles from the same search were set against experiments, mostly for small molecules on silicon and metals, r²SCAN+rVV10's energy from the gas was off by 0.38 eV on average (70% of their mean size), and too low in 16. Against seven measured activation energies of eliminations from silanes, halodisilanes and germanes in the gas, r²SCAN+rVV10 with zero-point terms was off by 0.18 eV on average (8%), and missed our mark on the changes between like reactions (0.28 eV off, or about 100% of their mean size). On those molecules ωB97M-V (7%) and CCSD(T) (5%) met our marks. The highest step of one atom's removal didn't predict the measured activation energies of eight whole etches of Si and SiO₂, and missed our mark. Three of those, all by halogens or their atoms, had a stage for which no path to a stable product was found, and the other five were off by 0.8 eV on average (about 80%). These checks, and any counts of repeated searches, are from calculations in our DFT code, another code. The quickest 26 of 28 steps that were searched afresh in both codes had the same sort of outcome, though in one a search found only a part of the path. Their r²SCAN+rVV10 barriers and other energies differed by a mean 0.018 eV (under 2%), and by at most 0.05 eV but for two reaction energies (0.13 and 0.28 eV), whose searches probably found different products. The other 2 weren't compared. RPBE has no dispersion term, so can put a state that dispersion binds, as it does a large adsorbed molecule, far too high. The methods' agreement is therefore also counted without it. A value “on a cluster” is a hybrid's on the slab, corrected to the named method on a cluster that is cut from it, and so isn't independent of that hybrid's."], "members": [{"member": "(OH)₃", "r²SCAN+rVV10": 1.25, "CCSD(T) on a cluster": 1.57, "HSE06-D3(BJ)": 1.38, "rev-vdW-DF2": 1.21, "RPBE": 1.5, "ωB97M-V on a cluster": 1.51}, {"member": "Br₃", "r²SCAN+rVV10": 2.19, "HSE06-D3(BJ)": 2.37, "rev-vdW-DF2": 2.04, "RPBE": 2.28, "ωB97M-V on a cluster": 2.48}, {"member": "F₃", "r²SCAN+rVV10": 1.58, "CCSD(T) on a cluster": 2.02, "HSE06-D3(BJ)": 1.77, "rev-vdW-DF2": 1.57, "RPBE": 1.9, "ωB97M-V on a cluster": 1.93}, {"member": "H(OH)₂", "r²SCAN+rVV10": 1.25, "HSE06-D3(BJ)": 1.37, "rev-vdW-DF2": 1.2, "RPBE": 1.48}, {"member": "HCl₂", "r²SCAN+rVV10": 1.54, "CCSD(T) on a cluster": 1.87, "HSE06-D3(BJ)": 1.66, "rev-vdW-DF2": 1.49, "RPBE": 1.74, "ωB97M-V on a cluster": 1.8}, {"member": "HF₂", "r²SCAN+rVV10": 1.33, "CCSD(T) on a cluster": 1.74, "HSE06-D3(BJ)": 1.5, "rev-vdW-DF2": 1.31, "RPBE": 1.65, "ωB97M-V on a cluster": 1.65}, {"member": "H₂(OH)", "r²SCAN+rVV10": 1.39, "CCSD(T) on a cluster": 1.69, "HSE06-D3(BJ)": 1.51, "rev-vdW-DF2": 1.33, "RPBE": 1.61, "ωB97M-V on a cluster": 1.61}, {"member": "H₂Cl", "r²SCAN+rVV10": 1.46, "CCSD(T) on a cluster": 1.77, "HSE06-D3(BJ)": 1.57, "rev-vdW-DF2": 1.41, "RPBE": 1.68, "ωB97M-V on a cluster": 1.69}, {"member": "I₃", "note": "Its own record lists a doubt.", "r²SCAN+rVV10": 2.33, "HSE06-D3(BJ)": 2.5, "rev-vdW-DF2": 2.16, "RPBE": 2.32, "ωB97M-V on a cluster": 2.64}], "agreement": {"margin": 0.03, "all methods but CCSD(T) on a cluster and RPBE and ωB97M-V on a cluster": {"on_each_member's_sign": {"agree": 9, "disagree": 0}, "on_each_pair's_order": {"agree": 34, "disagree": 0, "too_close_to_tell": 2}}, "all methods": {"on_each_member's_sign": {"agree": 9, "disagree": 0}, "on_each_pair's_order": {"agree": 33, "disagree": 1, "too_close_to_tell": 2}}, "HSE06-D3(BJ) against r²SCAN+rVV10": {"on_each_member's_sign": {"agree": 9, "disagree": 0}, "on_each_pair's_order": {"agree": 34, "disagree": 0, "too_close_to_tell": 2}, "mean_difference": 0.146, "mean_absolute_difference_as_percent_of_the_mean_size": 9.1, "mean_absolute_difference_in_changes_between_members_as_percent_of_their_mean_size": 8.3}, "rev-vdW-DF2 against r²SCAN+rVV10": {"on_each_member's_sign": {"agree": 9, "disagree": 0}, "on_each_pair's_order": {"agree": 34, "disagree": 0, "too_close_to_tell": 2}, "mean_difference": -0.0667, "mean_absolute_difference_as_percent_of_the_mean_size": 4.2, "mean_absolute_difference_in_changes_between_members_as_percent_of_their_mean_size": 13.7}, "RPBE against r²SCAN+rVV10": {"on_each_member's_sign": {"agree": 9, "disagree": 0}, "on_each_pair's_order": {"agree": 33, "disagree": 1, "too_close_to_tell": 2}, "mean_difference": 0.204, "mean_absolute_difference_as_percent_of_the_mean_size": 13.0, "mean_absolute_difference_in_changes_between_members_as_percent_of_their_mean_size": 27.2}, "ωB97M-V on a cluster against r²SCAN+rVV10": {"on_each_member's_sign": {"agree": 8, "disagree": 0}, "on_each_pair's_order": {"agree": 27, "disagree": 1}, "mean_difference": 0.28, "mean_absolute_difference_as_percent_of_the_mean_size": 17.1, "mean_absolute_difference_in_changes_between_members_as_percent_of_their_mean_size": 12.3}, "CCSD(T) on a cluster against r²SCAN+rVV10": {"on_each_member's_sign": {"agree": 6, "disagree": 0}, "on_each_pair's_order": {"agree": 13, "disagree": 1, "too_close_to_tell": 1}, "mean_difference": 0.352, "mean_absolute_difference_as_percent_of_the_mean_size": 24.7, "mean_absolute_difference_in_changes_between_members_as_percent_of_their_mean_size": 43.0}}}, {"quantity": "the largest rise on the whole way from the reactants to the products, any desorption included, in eV", "methods_and_checks": ["Plane-wave PAW DFT on slabs in VASP 6.6.1, with no zero-point terms. A learned potential proposed the structures, r²SCAN+rVV10 converged them, and any other method is a single point on those. Where 17 saddles from the same search were set against experiments, mostly for small molecules on silicon and metals, r²SCAN+rVV10's energy from the gas was off by 0.38 eV on average (70% of their mean size), and too low in 16. Against seven measured activation energies of eliminations from silanes, halodisilanes and germanes in the gas, r²SCAN+rVV10 with zero-point terms was off by 0.18 eV on average (8%), and missed our mark on the changes between like reactions (0.28 eV off, or about 100% of their mean size). On those molecules ωB97M-V (7%) and CCSD(T) (5%) met our marks. The highest step of one atom's removal didn't predict the measured activation energies of eight whole etches of Si and SiO₂, and missed our mark. Three of those, all by halogens or their atoms, had a stage for which no path to a stable product was found, and the other five were off by 0.8 eV on average (about 80%). These checks, and any counts of repeated searches, are from calculations in our DFT code, another code. The quickest 26 of 28 steps that were searched afresh in both codes had the same sort of outcome, though in one a search found only a part of the path. Their r²SCAN+rVV10 barriers and other energies differed by a mean 0.018 eV (under 2%), and by at most 0.05 eV but for two reaction energies (0.13 and 0.28 eV), whose searches probably found different products. The other 2 weren't compared. RPBE has no dispersion term, so can put a state that dispersion binds, as it does a large adsorbed molecule, far too high. The methods' agreement is therefore also counted without it. A value “on a cluster” is a hybrid's on the slab, corrected to the named method on a cluster that is cut from it, and so isn't independent of that hybrid's."], "members": [{"member": "(OH)₃", "r²SCAN+rVV10": 1.25, "CCSD(T) on a cluster": 1.57, "HSE06-D3(BJ)": 1.38, "rev-vdW-DF2": 1.21, "RPBE": 1.5, "ωB97M-V on a cluster": 1.51}, {"member": "Br₃", "r²SCAN+rVV10": 2.19, "HSE06-D3(BJ)": 2.37, "rev-vdW-DF2": 2.04, "RPBE": 2.32, "ωB97M-V on a cluster": 2.48}, {"member": "F₃", "r²SCAN+rVV10": 1.58, "CCSD(T) on a cluster": 2.02, "HSE06-D3(BJ)": 1.77, "rev-vdW-DF2": 1.57, "RPBE": 1.94, "ωB97M-V on a cluster": 1.93}, {"member": "H(OH)₂", "r²SCAN+rVV10": 1.25, "HSE06-D3(BJ)": 1.37, "rev-vdW-DF2": 1.2, "RPBE": 1.48}, {"member": "HCl₂", "r²SCAN+rVV10": 1.54, "CCSD(T) on a cluster": 1.87, "HSE06-D3(BJ)": 1.66, "rev-vdW-DF2": 1.49, "RPBE": 1.78, "ωB97M-V on a cluster": 1.8}, {"member": "HF₂", "r²SCAN+rVV10": 1.33, "CCSD(T) on a cluster": 1.74, "HSE06-D3(BJ)": 1.5, "rev-vdW-DF2": 1.31, "RPBE": 1.65, "ωB97M-V on a cluster": 1.65}, {"member": "H₂(OH)", "r²SCAN+rVV10": 1.39, "CCSD(T) on a cluster": 1.69, "HSE06-D3(BJ)": 1.51, "rev-vdW-DF2": 1.33, "RPBE": 1.61, "ωB97M-V on a cluster": 1.61}, {"member": "H₂Cl", "r²SCAN+rVV10": 1.46, "CCSD(T) on a cluster": 1.77, "HSE06-D3(BJ)": 1.57, "rev-vdW-DF2": 1.41, "RPBE": 1.68, "ωB97M-V on a cluster": 1.69}, {"member": "I₃", "note": "Its own record lists a doubt.", "r²SCAN+rVV10": 2.33, "HSE06-D3(BJ)": 2.5, "rev-vdW-DF2": 2.16, "RPBE": 2.37, "ωB97M-V on a cluster": 2.64}], "agreement": {"margin": 0.03, "all methods but CCSD(T) on a cluster and RPBE and ωB97M-V on a cluster": {"on_each_member's_sign": {"agree": 9, "disagree": 0}, "on_each_pair's_order": {"agree": 34, "disagree": 0, "too_close_to_tell": 2}}, "all methods": {"on_each_member's_sign": {"agree": 9, "disagree": 0}, "on_each_pair's_order": {"agree": 33, "disagree": 1, "too_close_to_tell": 2}}, "HSE06-D3(BJ) against r²SCAN+rVV10": {"on_each_member's_sign": {"agree": 9, "disagree": 0}, "on_each_pair's_order": {"agree": 34, "disagree": 0, "too_close_to_tell": 2}, "mean_difference": 0.146, "mean_absolute_difference_as_percent_of_the_mean_size": 9.1, "mean_absolute_difference_in_changes_between_members_as_percent_of_their_mean_size": 8.3}, "rev-vdW-DF2 against r²SCAN+rVV10": {"on_each_member's_sign": {"agree": 9, "disagree": 0}, "on_each_pair's_order": {"agree": 34, "disagree": 0, "too_close_to_tell": 2}, "mean_difference": -0.0667, "mean_absolute_difference_as_percent_of_the_mean_size": 4.2, "mean_absolute_difference_in_changes_between_members_as_percent_of_their_mean_size": 13.7}, "RPBE against r²SCAN+rVV10": {"on_each_member's_sign": {"agree": 9, "disagree": 0}, "on_each_pair's_order": {"agree": 33, "disagree": 1, "too_close_to_tell": 2}, "mean_difference": 0.223, "mean_absolute_difference_as_percent_of_the_mean_size": 14.0, "mean_absolute_difference_in_changes_between_members_as_percent_of_their_mean_size": 24.8}, "ωB97M-V on a cluster against r²SCAN+rVV10": {"on_each_member's_sign": {"agree": 8, "disagree": 0}, "on_each_pair's_order": {"agree": 27, "disagree": 1}, "mean_difference": 0.28, "mean_absolute_difference_as_percent_of_the_mean_size": 17.1, "mean_absolute_difference_in_changes_between_members_as_percent_of_their_mean_size": 12.3}, "CCSD(T) on a cluster against r²SCAN+rVV10": {"on_each_member's_sign": {"agree": 6, "disagree": 0}, "on_each_pair's_order": {"agree": 13, "disagree": 1, "too_close_to_tell": 1}, "mean_difference": 0.352, "mean_absolute_difference_as_percent_of_the_mean_size": 24.7, "mean_absolute_difference_in_changes_between_members_as_percent_of_their_mean_size": 43.0}}}, {"quantity": "the saddle's energy from the gas, in eV", "methods_and_checks": ["Plane-wave PAW DFT on slabs in VASP 6.6.1, with no zero-point terms. A learned potential proposed the structures, r²SCAN+rVV10 converged them, and any other method is a single point on those. Where 17 saddles from the same search were set against experiments, mostly for small molecules on silicon and metals, r²SCAN+rVV10's energy from the gas was off by 0.38 eV on average (70% of their mean size), and too low in 16. Against seven measured activation energies of eliminations from silanes, halodisilanes and germanes in the gas, r²SCAN+rVV10 with zero-point terms was off by 0.18 eV on average (8%), and missed our mark on the changes between like reactions (0.28 eV off, or about 100% of their mean size). On those molecules ωB97M-V (7%) and CCSD(T) (5%) met our marks. The highest step of one atom's removal didn't predict the measured activation energies of eight whole etches of Si and SiO₂, and missed our mark. Three of those, all by halogens or their atoms, had a stage for which no path to a stable product was found, and the other five were off by 0.8 eV on average (about 80%). These checks, and any counts of repeated searches, are from calculations in our DFT code, another code. The quickest 26 of 28 steps that were searched afresh in both codes had the same sort of outcome, though in one a search found only a part of the path. Their r²SCAN+rVV10 barriers and other energies differed by a mean 0.018 eV (under 2%), and by at most 0.05 eV but for two reaction energies (0.13 and 0.28 eV), whose searches probably found different products. The other 2 weren't compared. RPBE has no dispersion term, so can put a state that dispersion binds, as it does a large adsorbed molecule, far too high. The methods' agreement is therefore also counted without it. A value “on a cluster” is a hybrid's on the slab, corrected to the named method on a cluster that is cut from it, and so isn't independent of that hybrid's."], "members": [{"member": "(OH)₃", "r²SCAN+rVV10": 0.84, "CCSD(T) on a cluster": 1.24, "HSE06-D3(BJ)": 0.99, "rev-vdW-DF2": 0.84, "RPBE": 1.43, "ωB97M-V on a cluster": 1.16}, {"member": "Br₃", "r²SCAN+rVV10": 1.98, "HSE06-D3(BJ)": 2.12, "rev-vdW-DF2": 1.82, "RPBE": 2.32, "ωB97M-V on a cluster": 2.27}, {"member": "F₃", "r²SCAN+rVV10": 1.4, "CCSD(T) on a cluster": 1.83, "HSE06-D3(BJ)": 1.56, "rev-vdW-DF2": 1.39, "RPBE": 1.94, "ωB97M-V on a cluster": 1.74}, {"member": "H(OH)₂", "r²SCAN+rVV10": 0.9, "CCSD(T) on a cluster": 1.27, "HSE06-D3(BJ)": 1.03, "rev-vdW-DF2": 0.88, "RPBE": 1.44, "ωB97M-V on a cluster": 1.19}, {"member": "HCl₂", "r²SCAN+rVV10": 1.33, "CCSD(T) on a cluster": 1.67, "HSE06-D3(BJ)": 1.42, "rev-vdW-DF2": 1.27, "RPBE": 1.78, "ωB97M-V on a cluster": 1.59}, {"member": "HF₂", "r²SCAN+rVV10": 1.13, "CCSD(T) on a cluster": 1.54, "HSE06-D3(BJ)": 1.27, "rev-vdW-DF2": 1.11, "RPBE": 1.67, "ωB97M-V on a cluster": 1.44}, {"member": "H₂(OH)", "r²SCAN+rVV10": 1.07, "CCSD(T) on a cluster": 1.4, "HSE06-D3(BJ)": 1.16, "rev-vdW-DF2": 1.01, "RPBE": 1.56, "ωB97M-V on a cluster": 1.31}, {"member": "H₂Cl", "r²SCAN+rVV10": 1.25, "CCSD(T) on a cluster": 1.57, "HSE06-D3(BJ)": 1.32, "rev-vdW-DF2": 1.19, "RPBE": 1.7, "ωB97M-V on a cluster": 1.48}, {"member": "I₃", "note": "Its own record lists a doubt.", "r²SCAN+rVV10": 2.1, "HSE06-D3(BJ)": 2.23, "rev-vdW-DF2": 1.92, "RPBE": 2.37, "ωB97M-V on a cluster": 2.42}], "agreement": {"margin": 0.03, "all methods but CCSD(T) on a cluster and RPBE and ωB97M-V on a cluster": {"on_each_member's_sign": {"agree": 9, "disagree": 0}, "on_each_pair's_order": {"agree": 36, "disagree": 0}}, "all methods": {"on_each_member's_sign": {"agree": 9, "disagree": 0}, "on_each_pair's_order": {"agree": 34, "disagree": 0, "too_close_to_tell": 2}}, "HSE06-D3(BJ) against r²SCAN+rVV10": {"on_each_member's_sign": {"agree": 9, "disagree": 0}, "on_each_pair's_order": {"agree": 36, "disagree": 0}, "mean_difference": 0.122, "mean_absolute_difference_as_percent_of_the_mean_size": 9.2, "mean_absolute_difference_in_changes_between_members_as_percent_of_their_mean_size": 7.1}, "rev-vdW-DF2 against r²SCAN+rVV10": {"on_each_member's_sign": {"agree": 9, "disagree": 0}, "on_each_pair's_order": {"agree": 36, "disagree": 0}, "mean_difference": -0.0633, "mean_absolute_difference_as_percent_of_the_mean_size": 4.8, "mean_absolute_difference_in_changes_between_members_as_percent_of_their_mean_size": 14.1}, "RPBE against r²SCAN+rVV10": {"on_each_member's_sign": {"agree": 9, "disagree": 0}, "on_each_pair's_order": {"agree": 34, "disagree": 0, "too_close_to_tell": 2}, "mean_difference": 0.468, "mean_absolute_difference_as_percent_of_the_mean_size": 35.1, "mean_absolute_difference_in_changes_between_members_as_percent_of_their_mean_size": 23.5}, "ωB97M-V on a cluster against r²SCAN+rVV10": {"on_each_member's_sign": {"agree": 9, "disagree": 0}, "on_each_pair's_order": {"agree": 35, "disagree": 0, "too_close_to_tell": 1}, "mean_difference": 0.289, "mean_absolute_difference_as_percent_of_the_mean_size": 21.7, "mean_absolute_difference_in_changes_between_members_as_percent_of_their_mean_size": 9.0}, "CCSD(T) on a cluster against r²SCAN+rVV10": {"on_each_member's_sign": {"agree": 7, "disagree": 0}, "on_each_pair's_order": {"agree": 19, "disagree": 0, "too_close_to_tell": 2}, "mean_difference": 0.371, "mean_absolute_difference_as_percent_of_the_mean_size": 32.8, "mean_absolute_difference_in_changes_between_members_as_percent_of_their_mean_size": 20.2}}}, {"quantity": "the adsorption energy, in eV", "methods_and_checks": ["Plane-wave PAW DFT on slabs in VASP 6.6.1, with no zero-point terms. A learned potential proposed the structures, r²SCAN+rVV10 converged them, and any other method is a single point on those. Where 17 saddles from the same search were set against experiments, mostly for small molecules on silicon and metals, r²SCAN+rVV10's energy from the gas was off by 0.38 eV on average (70% of their mean size), and too low in 16. Against seven measured activation energies of eliminations from silanes, halodisilanes and germanes in the gas, r²SCAN+rVV10 with zero-point terms was off by 0.18 eV on average (8%), and missed our mark on the changes between like reactions (0.28 eV off, or about 100% of their mean size). On those molecules ωB97M-V (7%) and CCSD(T) (5%) met our marks. The highest step of one atom's removal didn't predict the measured activation energies of eight whole etches of Si and SiO₂, and missed our mark. Three of those, all by halogens or their atoms, had a stage for which no path to a stable product was found, and the other five were off by 0.8 eV on average (about 80%). These checks, and any counts of repeated searches, are from calculations in our DFT code, another code. The quickest 26 of 28 steps that were searched afresh in both codes had the same sort of outcome, though in one a search found only a part of the path. Their r²SCAN+rVV10 barriers and other energies differed by a mean 0.018 eV (under 2%), and by at most 0.05 eV but for two reaction energies (0.13 and 0.28 eV), whose searches probably found different products. The other 2 weren't compared. RPBE has no dispersion term, so can put a state that dispersion binds, as it does a large adsorbed molecule, far too high. The methods' agreement is therefore also counted without it. A value “on a cluster” is a hybrid's on the slab, corrected to the named method on a cluster that is cut from it, and so isn't independent of that hybrid's."], "members": [{"member": "(OH)₃", "r²SCAN+rVV10": -0.4, "CCSD(T) on a cluster": -0.33, "HSE06-D3(BJ)": -0.4, "rev-vdW-DF2": -0.37, "RPBE": -0.07, "ωB97M-V on a cluster": -0.35}, {"member": "Br₃", "r²SCAN+rVV10": -0.21, "HSE06-D3(BJ)": -0.25, "rev-vdW-DF2": -0.22, "RPBE": 0.04, "ωB97M-V on a cluster": -0.21}, {"member": "F₃", "r²SCAN+rVV10": -0.19, "CCSD(T) on a cluster": -0.19, "HSE06-D3(BJ)": -0.21, "rev-vdW-DF2": -0.18, "RPBE": 0.04, "ωB97M-V on a cluster": -0.19}, {"member": "H(OH)₂", "r²SCAN+rVV10": -0.35, "HSE06-D3(BJ)": -0.35, "rev-vdW-DF2": -0.32, "RPBE": -0.03}, {"member": "HCl₂", "r²SCAN+rVV10": -0.21, "CCSD(T) on a cluster": -0.2, "HSE06-D3(BJ)": -0.24, "rev-vdW-DF2": -0.21, "RPBE": 0.05, "ωB97M-V on a cluster": -0.21}, {"member": "HF₂", "r²SCAN+rVV10": -0.2, "CCSD(T) on a cluster": -0.2, "HSE06-D3(BJ)": -0.23, "rev-vdW-DF2": -0.2, "RPBE": 0.02, "ωB97M-V on a cluster": -0.2}, {"member": "H₂(OH)", "r²SCAN+rVV10": -0.32, "CCSD(T) on a cluster": -0.29, "HSE06-D3(BJ)": -0.34, "rev-vdW-DF2": -0.32, "RPBE": -0.05, "ωB97M-V on a cluster": -0.3}, {"member": "H₂Cl", "r²SCAN+rVV10": -0.21, "CCSD(T) on a cluster": -0.2, "HSE06-D3(BJ)": -0.24, "rev-vdW-DF2": -0.22, "RPBE": 0.02, "ωB97M-V on a cluster": -0.21}, {"member": "I₃", "note": "Its own record lists a doubt.", "r²SCAN+rVV10": -0.23, "HSE06-D3(BJ)": -0.27, "rev-vdW-DF2": -0.24, "RPBE": 0.05, "ωB97M-V on a cluster": -0.23}], "agreement": {"margin": 0.03, "all methods but CCSD(T) on a cluster and RPBE and ωB97M-V on a cluster": {"on_each_member's_sign": {"agree": 9, "disagree": 0}, "on_each_pair's_order": {"agree": 21, "disagree": 0, "too_close_to_tell": 15}}, "all methods": {"on_each_member's_sign": {"agree": 2, "disagree": 4, "too_close_to_tell": 3}, "on_each_pair's_order": {"agree": 19, "disagree": 0, "too_close_to_tell": 17}}, "HSE06-D3(BJ) against r²SCAN+rVV10": {"on_each_member's_sign": {"agree": 9, "disagree": 0}, "on_each_pair's_order": {"agree": 21, "disagree": 0, "too_close_to_tell": 15}, "mean_difference": -0.0233, "mean_absolute_difference_as_percent_of_the_mean_size": 9.1, "mean_absolute_difference_in_changes_between_members_as_percent_of_their_mean_size": 20.3}, "rev-vdW-DF2 against r²SCAN+rVV10": {"on_each_member's_sign": {"agree": 9, "disagree": 0}, "on_each_pair's_order": {"agree": 21, "disagree": 0, "too_close_to_tell": 15}, "mean_difference": 0.00444, "mean_absolute_difference_as_percent_of_the_mean_size": 4.3, "mean_absolute_difference_in_changes_between_members_as_percent_of_their_mean_size": 20.9}, "RPBE against r²SCAN+rVV10": {"on_each_member's_sign": {"agree": 2, "disagree": 4, "too_close_to_tell": 3}, "on_each_pair's_order": {"agree": 19, "disagree": 0, "too_close_to_tell": 17}, "mean_difference": 0.266, "mean_absolute_difference_as_percent_of_the_mean_size": 103.0, "mean_absolute_difference_in_changes_between_members_as_percent_of_their_mean_size": 54.2}, "ωB97M-V on a cluster against r²SCAN+rVV10": {"on_each_member's_sign": {"agree": 8, "disagree": 0}, "on_each_pair's_order": {"agree": 14, "disagree": 0, "too_close_to_tell": 14}, "mean_difference": 0.00875, "mean_absolute_difference_as_percent_of_the_mean_size": 3.6, "mean_absolute_difference_in_changes_between_members_as_percent_of_their_mean_size": 21.1}, "CCSD(T) on a cluster against r²SCAN+rVV10": {"on_each_member's_sign": {"agree": 6, "disagree": 0}, "on_each_pair's_order": {"agree": 9, "disagree": 0, "too_close_to_tell": 6}, "mean_difference": 0.02, "mean_absolute_difference_as_percent_of_the_mean_size": 7.8, "mean_absolute_difference_in_changes_between_members_as_percent_of_their_mean_size": 31.2}}}, {"quantity": "the reaction energy, in eV", "methods_and_checks": ["Plane-wave PAW DFT on slabs in VASP 6.6.1, with no zero-point terms. A learned potential proposed the structures, r²SCAN+rVV10 converged them, and any other method is a single point on those. Where 17 saddles from the same search were set against experiments, mostly for small molecules on silicon and metals, r²SCAN+rVV10's energy from the gas was off by 0.38 eV on average (70% of their mean size), and too low in 16. Against seven measured activation energies of eliminations from silanes, halodisilanes and germanes in the gas, r²SCAN+rVV10 with zero-point terms was off by 0.18 eV on average (8%), and missed our mark on the changes between like reactions (0.28 eV off, or about 100% of their mean size). On those molecules ωB97M-V (7%) and CCSD(T) (5%) met our marks. The highest step of one atom's removal didn't predict the measured activation energies of eight whole etches of Si and SiO₂, and missed our mark. Three of those, all by halogens or their atoms, had a stage for which no path to a stable product was found, and the other five were off by 0.8 eV on average (about 80%). These checks, and any counts of repeated searches, are from calculations in our DFT code, another code. The quickest 26 of 28 steps that were searched afresh in both codes had the same sort of outcome, though in one a search found only a part of the path. Their r²SCAN+rVV10 barriers and other energies differed by a mean 0.018 eV (under 2%), and by at most 0.05 eV but for two reaction energies (0.13 and 0.28 eV), whose searches probably found different products. The other 2 weren't compared. RPBE has no dispersion term, so can put a state that dispersion binds, as it does a large adsorbed molecule, far too high. The methods' agreement is therefore also counted without it. A value “on a cluster” is a hybrid's on the slab, corrected to the named method on a cluster that is cut from it, and so isn't independent of that hybrid's."], "members": [{"member": "(OH)₃", "r²SCAN+rVV10": -0.78, "CCSD(T) on a cluster": -0.71, "HSE06-D3(BJ)": -0.58, "rev-vdW-DF2": -0.64, "RPBE": -1.04, "ωB97M-V on a cluster": -0.75}, {"member": "Br₃", "r²SCAN+rVV10": -0.45, "HSE06-D3(BJ)": -0.05, "rev-vdW-DF2": -0.27, "RPBE": -1.01, "ωB97M-V on a cluster": -0.27}, {"member": "F₃", "r²SCAN+rVV10": -0.68, "CCSD(T) on a cluster": -0.64, "HSE06-D3(BJ)": -0.49, "rev-vdW-DF2": -0.54, "RPBE": -0.8, "ωB97M-V on a cluster": -0.64}, {"member": "H(OH)₂", "r²SCAN+rVV10": -0.87, "CCSD(T) on a cluster": -0.79, "HSE06-D3(BJ)": -0.67, "rev-vdW-DF2": -0.74, "RPBE": -1.08, "ωB97M-V on a cluster": -0.84}, {"member": "HCl₂", "r²SCAN+rVV10": -0.62, "CCSD(T) on a cluster": -0.49, "HSE06-D3(BJ)": -0.34, "rev-vdW-DF2": -0.49, "RPBE": -0.96, "ωB97M-V on a cluster": -0.53}, {"member": "HF₂", "r²SCAN+rVV10": -0.86, "CCSD(T) on a cluster": -0.82, "HSE06-D3(BJ)": -0.67, "rev-vdW-DF2": -0.74, "RPBE": -0.98, "ωB97M-V on a cluster": -0.83}, {"member": "H₂(OH)", "r²SCAN+rVV10": -0.8, "CCSD(T) on a cluster": -0.74, "HSE06-D3(BJ)": -0.61, "rev-vdW-DF2": -0.69, "RPBE": -0.98, "ωB97M-V on a cluster": -0.79}, {"member": "H₂Cl", "r²SCAN+rVV10": -0.65, "CCSD(T) on a cluster": -0.54, "HSE06-D3(BJ)": -0.41, "rev-vdW-DF2": -0.54, "RPBE": -0.87, "ωB97M-V on a cluster": -0.59}, {"member": "I₃", "note": "Its own record lists a doubt.", "r²SCAN+rVV10": -0.46, "HSE06-D3(BJ)": 0.05, "rev-vdW-DF2": -0.26, "RPBE": -1.16, "ωB97M-V on a cluster": -0.19}], "agreement": {"margin": 0.03, "all methods but CCSD(T) on a cluster and RPBE and ωB97M-V on a cluster": {"on_each_member's_sign": {"agree": 8, "disagree": 1}, "on_each_pair's_order": {"agree": 31, "disagree": 0, "too_close_to_tell": 5}}, "all methods": {"on_each_member's_sign": {"agree": 8, "disagree": 1}, "on_each_pair's_order": {"agree": 13, "disagree": 16, "too_close_to_tell": 7}}, "HSE06-D3(BJ) against r²SCAN+rVV10": {"on_each_member's_sign": {"agree": 8, "disagree": 1}, "on_each_pair's_order": {"agree": 31, "disagree": 0, "too_close_to_tell": 5}, "mean_difference": 0.267, "mean_absolute_difference_as_percent_of_the_mean_size": 38.9, "mean_absolute_difference_in_changes_between_members_as_percent_of_their_mean_size": 63.2}, "rev-vdW-DF2 against r²SCAN+rVV10": {"on_each_member's_sign": {"agree": 9, "disagree": 0}, "on_each_pair's_order": {"agree": 31, "disagree": 0, "too_close_to_tell": 5}, "mean_difference": 0.14, "mean_absolute_difference_as_percent_of_the_mean_size": 20.4, "mean_absolute_difference_in_changes_between_members_as_percent_of_their_mean_size": 18.4}, "RPBE against r²SCAN+rVV10": {"on_each_member's_sign": {"agree": 9, "disagree": 0}, "on_each_pair's_order": {"agree": 13, "disagree": 12, "too_close_to_tell": 11}, "mean_difference": -0.301, "mean_absolute_difference_as_percent_of_the_mean_size": 43.9, "mean_absolute_difference_in_changes_between_members_as_percent_of_their_mean_size": 119.0}, "ωB97M-V on a cluster against r²SCAN+rVV10": {"on_each_member's_sign": {"agree": 9, "disagree": 0}, "on_each_pair's_order": {"agree": 31, "disagree": 0, "too_close_to_tell": 5}, "mean_difference": 0.0822, "mean_absolute_difference_as_percent_of_the_mean_size": 12.0, "mean_absolute_difference_in_changes_between_members_as_percent_of_their_mean_size": 48.7}, "CCSD(T) on a cluster against r²SCAN+rVV10": {"on_each_member's_sign": {"agree": 7, "disagree": 0}, "on_each_pair's_order": {"agree": 17, "disagree": 0, "too_close_to_tell": 4}, "mean_difference": 0.0757, "mean_absolute_difference_as_percent_of_the_mean_size": 10.1, "mean_absolute_difference_in_changes_between_members_as_percent_of_their_mean_size": 33.3}}}]}